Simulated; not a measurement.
{"defect": "interstitial K", "place": "0.4 Å into the amorphous SiO₂ from interface 1, Si(001) under SiO₂", "stack": "SiO₂ on Si(001) (model 2)", "series": ["an interstitial at one place by the interface (at atom O238) in a stack of SiO₂ on Si(001) (model 2), by its element"], "model": "The clean cell has 257 atoms and is 12.2 × 12.2 Å in the plane. It repeats 18 Å of Si and 12 Å of amorphous SiO₂, with no vacuum. In the plane the Si has r²SCAN's lattice constant (a = 5.444 Å). The film is one small, fully bonded network of about 2.2 g/cm³, which stands in for the glass. The channel's atoms with one, two and three bonds to O number 5, 4 and 3 at interface 1, and 3, 4 and 5 at interface 2. The cell is one of 48 networks that were annealed by switching bonds under a model of springs, with six H atoms on chosen sorts of site. The learned potential PET-MAD relaxed the lowest, and r²SCAN chose among eight for a low energy, a clean gap, a small field in the channel and a usual density. The cell was aged until 47 anneals and pushes with PET-MAD proposed nothing that r²SCAN put 0.01 eV lower. r²SCAN then relaxed its atoms and its period. A real interface has many local structures, and this is only one.", "method": "Plane-wave PAW DFT in our DFT code, with waves that fade out about a cutoff of 510 eV and end at 561, the one k-point (¼, ¼, ¼) and 0.01 eV of Gaussian smearing. The meta-GGA r²SCAN and the screened hybrid HSE06 each relaxed all the atoms, at a fixed lattice. The learned potential PET-MAD, which knows no charge, relaxed 70 starts near this site and proposed 30 forms. Rough neutral single points, and then the relaxed states' orbitals, suggested which charges could be stable with the Fermi level between about -1.6 and 2.7 eV on HSE06's scale below. No charge past ±4 was tried, nor past ±2 in a cell that differs from the clean one only by an O atom or an added H. r²SCAN relaxed the likeliest forms, and some that were built by rule, with the charge +1 or 0. In each charge that it held, it also relaxed any new form among the lowest two that another learned potential found from those forms and 32 or more distortions. That search had two rounds, whose starts and forms are counted together, repeats included. The second had more and other distortions, and handed up to twice as many forms to r²SCAN. HSE06 relaxed the lowest of them and further starts, with the charge +1 or 0. Each charge's lowest state was then solved again, in every functional, with a free spin and a search for lower electronic states. A charge counts only if it stays at the defect. Its periodic images are removed by this study's own solution of Komsa and Pasquarello's model, with a Gaussian charge and a fitted dipole between layers of calculated permittivity, lined up at the far atoms. As a check, HSE06 relaxed each state again in a cell of twice the area, without that search. A layer's band edges are calculated apart, in the same functional on a k-mesh, and lined up by the potential at its inner atoms. They are the bulk material's, and lack a thin layer's confinement, though a monolayer's are those of the lone sheet. A crystal's have r²SCAN's shift from spin–orbit coupling, which nothing else has, and a glass's lie in the tails of its bands. No energy has vibrations or temperature.", "known_errors": "Against 10 measured levels of dangling bonds at Si and SiC under SiO₂, HSE06 was 0.58 eV off on average (28% of the gap). That failed our check, as it did no better between like cases than predicting no change. On Si its +1/0 levels were on average 0.31 eV too low (28%), and its 0/−1 levels 0.13 eV too high (12%). On SiC those of a C adatom over a second-layer C, which may not be the measured centre, were 2.01 eV too high (62%). Against 46 measured levels of main-group defects in bulk crystals, placed in the middle of such stacks' channels, HSE06 gave a value for 43, and was 0.13 eV off on average (7% of the gap). That missed our marks, but beat predicting no change between like cases. Against 24 measured levels of transition metals placed likewise, HSE06 was 0.18 eV off on average (13% of the gap). That passed our check. Against 9 measured levels in insulators, which are less surely assigned, HSE06 gave a value for 7, and was 0.54 eV off on average (8% of the insulator's calculated gap), mostly too low. That missed our marks, but beat predicting no change between like cases. Against 36 measured valence offsets at insulators, HSE06 was 0.73 eV off on average (36% of their size), mostly too low. That missed our marks, but beat predicting no change between like cases. HSE06's isotropic hyperfine couplings were a median of 22% from 9 measured ones. That missed our marks, but beat predicting no change between like cases. This stack's HSE06 barrier for holes from Si into amorphous SiO₂, as a mean over its interfaces, is 0.73 eV (16%) under the median of 4 laboratories' measurements. This stack's HSE06 barrier for electrons from the valence edge of Si into amorphous SiO₂, as a mean over its interfaces, is 0.51 eV (12%) under the median of 2 laboratories' measurements. A 4×4 k-mesh moved r²SCAN's formation energies of seven defects by up to 0.03 eV (about 1%) in a stack on Si that is 12 Å wide, and a Si vacancy's by 0.18 eV (about 5%) in one of 11 Å. The search for forms had one round unless the method says two, and it can miss a lower one, above all in a glass. After one round, a harder search put some charge over 0.1 eV lower in r²SCAN in 18 of 70 random defects, by 0.55 eV on average (19% of those formation energies) and up to 1.3. After two, a third round did so in 8 of 50 others, by 0.47 eV on average (23% of those formation energies) and up to 1.0. A state with fewer than two unpaired electrons had our DFT code's light search for lower electronic states, and its standard one lowered none of 180 such states. In 139 defects, VASP's r²SCAN levels on the same structures differed by 0.02 eV on average (0.8% of the first layer's HSE06 gap).", "notes": ["None of the other charges that were tried gave HSE06 a deep level in that range. This cell can't show a shallow level.", "The defect may have further levels in its own layer's wider gap, since a charge whose orbital lies in the bands of Si can't be kept on it here."], "conventions": "Edges, levels and orbitals count from each functional's own valence edge of Si, where that layer comes nearest to the defect. A formation energy has the Fermi level there, and exchanges atoms with bcc K. A solid element has its r²SCAN structure, a dense k-mesh, and no spin unless it's Cr, Mn, Fe, Co or Ni. A hybrid's energy for a metal is a doubtful zero, as the program often warned there of an unstable state, and its search lowered Co and Ni by 0.1 to 0.3 eV an atom. Atoms keep their numbers in the clean stack. The near atoms' places count from the defect's centre, with z across the layers. Each is at its periodic image nearest that, so a bond may cross the cell's edge. An IAO charge is an atom's charge in our DFT code's intrinsic atomic orbitals.", "band_edges_eV": {"HSE06": {"Si": {"valence": 0.0, "conduction": 1.13}, "amorphous SiO₂": {"valence": -3.76, "conduction": 3.71}}, "HISS": {"Si": {"valence": 0.0, "conduction": 1.41}, "amorphous SiO₂": {"valence": -4.24, "conduction": 4.3}}, "TASK": {"Si": {"valence": 0.0, "conduction": 1.0}, "amorphous SiO₂": {"valence": -3.48, "conduction": 5.01}}, "r²SCAN": {"Si": {"valence": 0.0, "conduction": 0.76}, "amorphous SiO₂": {"valence": -3.16, "conduction": 3.2}}, "G₀W₀ from HSE06, in the bulk crystal, on HSE06's scale, with no like correction to the defect's levels": {"known_error": "G₀W₀'s edges aren't shown to be better than the hybrids'. It has no vertex terms or vibrations, its gap of Si is 1.41 eV, or 26% over the 1.12 measured at room temperature, and a start from r²SCAN made seven crystals' gaps 6 to 15% narrower.", "Si": {"valence": -0.55, "conduction": 0.86}}}, "lowest held charges as the Fermi level rises through the gap of Si": {"HSE06": ["+1"], "HISS": ["+1"], "TASK": ["+1"], "r²SCAN": ["+1"]}, "charge_states": [{"charge": "+1", "formation_energy_eV": {"HSE06": -2.04, "HISS": -2.36, "r²SCAN": -2.04}, "in_HSE06": {"net_spin_moment_mu_B": 0, "atoms": [{"atom": "K258", "bonds_angstrom": {"O183": 2.642, "O256": 2.666, "O247": 2.675, "O234": 2.756, "O215": 2.77, "O226": 2.816}, "iao_charge": 0.87}], "new_bonds_angstrom": {"O183–K258": 2.64, "O215–K258": 2.77, "O226–K258": 2.82, "O234–K258": 2.76, "O247–K258": 2.67, "O256–K258": 2.67}, "largest_move_of_a_host_atom_angstrom": {"within 5 Å": 0.67, "beyond": 0.41}, "included_correction_for_periodic_images_eV": 0.13, "near_atoms_angstrom": {"K258": [0.0, 0.0, 0.0], "O183": [0.4, -2.61, -0.07], "O256": [-0.82, 0.83, -2.4], "O247": [-0.39, -1.47, 2.2], "O234": [-2.31, 1.32, 0.72], "O215": [-0.01, 2.59, 0.99], "O226": [2.19, 1.77, -0.13], "Si161": [0.27, -2.82, 1.55], "Si133": [-1.61, 2.83, 0.66], "Si120": [0.71, 1.3, -3.04], "Si153": [1.58, 2.91, 0.81], "Si5": [2.71, 1.42, -1.64], "O238": [3.41, 0.0, -1.27], "Si166": [0.65, -3.28, -1.61], "Si9": [-3.25, 0.56, 1.84], "O246": [-2.29, 0.14, 3.08], "Si115": [-2.36, 0.4, -3.04]}}, "change of HSE06's formation energy in a cell of twice the area, eV": 0.01, "higher_forms_without_the_electronic_search": {"HSE06": [{"eV_higher": 0.06, "net_spin_moment_mu_B": 0, "new_bonds_angstrom": {"O183–K258": 2.81, "O189–K258": 3.01, "O207–K258": 2.7, "O215–K258": 2.86, "O226–K258": 2.82, "O238–K258": 2.67, "O247–K258": 2.84}}], "r²SCAN": [{"eV_higher": 0.03, "net_spin_moment_mu_B": 0, "new_bonds_angstrom": {"O183–K258": 2.79, "O189–K258": 3.01, "O207–K258": 2.69, "O215–K258": 2.84, "O226–K258": 2.84, "O238–K258": 2.66, "O247–K258": 2.84}}, {"eV_higher": 0.08, "net_spin_moment_mu_B": 0, "new_bonds_angstrom": {"Si5–Si128": 2.43, "Si131–O238": 1.64, "O183–K258": 2.78, "O189–K258": 2.89, "O207–K258": 2.7, "O215–K258": 3.0, "O226–K258": 2.57, "O238–K258": 2.77, "O247–K258": 2.77}, "broken_bonds_angstrom": {"Si5–O238": 3.4, "Si128–Si131": 2.95}}]}}], "charges_tried_and_not_held": {"HSE06": {"0": "an electron lay in the stack's own empty states, wholly or in part"}, "r²SCAN": {"0": "an electron lay in the stack's own empty states, wholly or in part"}}, "agreement_of_the_functionals": {"formation_energies_of_one_sign": "1 of 1"}, "run_times": ["r²SCAN relaxation in our DFT code (257 atoms): 65 s on 16 vCPUs (AMD EPYC).", "search of the defect's forms with the learned potential PET-MAD, 2 runs (258 atoms): 468 to 575 s each on 16 vCPUs (AMD EPYC).", "r²SCAN single point with a search for lower states in our DFT code (257 atoms): 113 s on 16 vCPUs (AMD EPYC).", "r²SCAN rough single points on the proposed forms in our DFT code, 5 runs (258 atoms): 89 to 152 s each on 16 vCPUs (AMD EPYC 9755, Intel Xeon 6975P-C).", "r²SCAN relaxation in our DFT code, 11 runs (257 to 258 atoms): 12 to 16 s each on one H100.", "relaxations with a learned potential, and not DFT, 2 runs (258 atoms): 15 to 16 s each on one shared H100.", "r²SCAN single point with a search for lower states in our DFT code (258 atoms): 12 s on one H100.", "HSE06 relaxation in our DFT code (257 atoms): 22 s on one H200.", "HSE06 single point with a search for lower states in our DFT code (257 atoms): 37 s on one H200.", "HSE06 relaxation in our DFT code, 4 runs (258 to 515 atoms): 16 to 42 s each on one H100.", "HSE06 single point with a search for lower states in our DFT code (258 atoms): 35 s on one H100.", "HISS single point with a search for lower states in our DFT code (258 atoms): 49 s on one H100.", "HISS single point with a search for lower states in our DFT code (257 atoms): 46 s on one H200.", "TASK single point with a search for lower states in our DFT code (258 atoms): 12 s on one H100.", "TASK single point with a search for lower states in our DFT code (257 atoms): 122 s on 16 vCPUs (AMD EPYC).", "HSE06 relaxation in our DFT code (514 atoms): 777 s on 60 vCPUs (Intel Xeon)."]}